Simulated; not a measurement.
{"formula": "Ba5Er2Al2ZrO13", "space_group": "P6_3/mmc", "property": "band gap", "method": {"name": "HSE06, without phonons or spin–orbit coupling", "program": "our DFT code", "known_error": "In our tests on six semiconductors with 4f electrons in the core, HSE06's gap was narrower than the measured one, mostly an edge of absorption, by 0.35 eV on average and by up to 0.6."}, "notes": ["Real 4f levels can lie within the gap, and absorb light below it.", "The remaining notes are on the crystal's structure and ground state.", "Er is calculated as trivalent, with its 4f electrons held in the core, so their moment and levels are left out. Its PAW file is pslibrary's, regenerated with an added f projector that was set by agreement with VASP."], "structure": {"cell": {"a": 5.951, "c": 24.916}, "sites": [["Ba", "2c", "1/3", "2/3", 0.25], ["Ba", "4e", 0, 0, 0.1374], ["Ba", "4f", "1/3", "2/3", 0.5417], ["Er", "4f", "1/3", "2/3", 0.1037], ["Al", "4f", "1/3", "2/3", 0.6808], ["Zr", "2a", 0, 0, 0], ["O", "2d", "1/3", "2/3", 0.75], ["O", "12k", 0.1627, 0.3254, 0.0503], ["O", "12k", 0.4949, 0.9898, 0.658]], "relaxed_in": "r²SCAN", "starting_structure": "a measured one from the Crystallography Open Database"}, "values": {"band_gap_eV": 3.91, "gap_type": "direct", "valence_top_at": "Γ", "conduction_bottom_at": "Γ", "least_direct_gap_eV": 3.91}, "ground_state": {"method": "r²SCAN", "program": "our DFT code", "energy_above_hull_meV_per_atom": 10, "band_gap_eV": 2.95, "magnetic_order_without_4f_moments": "none"}, "run_times": {"this_property": ["Our DFT code, HSE06 single point with band energies (46 atoms, 16 k-points, bands at 5 k-points): 4.8 min on 32 vCPUs (AMD EPYC)."]}}